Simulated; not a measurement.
{"formula": "Ag2BeSiSe4", "space_group": "I-4", "property": "point defect", "of": {"defect": "Se on Si's site"}, "method": {"name": "HSE06 supercell at one k-point, with the atoms held where r²SCAN left them after a search in PBEsol, and corrected for its size", "program": "VASP 6.6.1, with our DFT code for the band gap and the permittivities, and pydefect 0.10.1 for the correction", "known_error": "This sort of defect wasn't checked systematically, but donors' levels deeper than 0.1 eV were 0.3 eV from measured ones on average, and anion vacancies' 0.5 eV."}, "notes": ["Charges from +2 to −4 were calculated, in a supercell of 48 atoms whose images lie 10.7 Å apart. There, at one mean-value k-point, away from Γ, VASP relaxed 29 defect structures with PBEsol, and then, with r²SCAN, the best at each charge that the defect held. A relaxation stops, often at its first step in the second functional, once it is predicted to gain under 4 meV more in the first or 8 meV in the second, and that gain is counted. One that runs out of steps may have up to 50 meV left. The size correction (after Kumagai and Oba) uses a static permittivity of 8.9 to 9.6 by axis.", "Only the nearest neighbours are listed, so longer bonds may be left out.", "The remaining notes are on the crystal's structure and ground state.", "r²SCAN puts Cu's and Ag's filled d levels too high, so such a compound's gap is typically 0.6 to 1.1 eV too narrow, and can close."], "caution": "Some of these results are doubtful; see the notes after them.", "values": {"host_band_gap_eV": 2.44, "stable_charges": [1, 0, -2], "further_charges_may_be_stable": true, "transition_levels": [{"charges": "+1/0", "above_valence_band_eV": 0.53, "below_conduction_band_eV": 1.92}, {"charges": "0/-2", "above_valence_band_eV": 1.61, "below_conduction_band_eV": 0.83}]}, "structure": {"cell": {"a": 5.907, "c": 10.243}, "sites": [["Ag", "2a", 0, 0, 0], ["Ag", "2c", 0, 0.5, 0.25], ["Be", "2b", 0, 0, 0.5], ["Si", "2d", 0, 0.5, 0.75], ["Se", "8g", 0.1946, 0.2484, 0.6219]], "relaxed_in": "r²SCAN", "starting_structure": "a calculated one from the Alexandria database"}, "ground_state": {"method": "r²SCAN", "program": "our DFT code", "energy_above_hull_meV_per_atom": 17, "magnetic_order": "none"}, "notes_on_the_results": {"notes": ["VASP then ran HSE06 on seven of the defect's structures and on the perfect cell, with the atoms held. Those are the states that were stable in r²SCAN or might become so, and the hybrid hasn't tested any other charge. The valence-band top is the perfect cell's highest level, moved by r²SCAN's step from its k-point to the true top, and the gap of 2.4 eV is HSE06's by our DFT code.", "As the Fermi level rises through the gap, the defect's charge goes from +1 to 0, then −2. (+1/0) lies 0.53 eV above the valence-band top and 1.92 eV below the conduction-band bottom. (0/−2) lies 1.61 eV above the valence-band top and 0.83 eV below the conduction-band bottom. It takes more than one electron at once, but there the charge −1 lies 0.02 eV higher, so near that a negative U isn't shown.", "Counting from the valence-band top, the study from r²SCAN's energies, in the same gap, has (+1/0) at 0.52 eV; (0/−1) at 1.50 eV; (−1/−2) at 1.66 eV. Not all of that study's levels are settled.", "At a charge of +1, with one unpaired electron and 64% of the atoms' spin on four Se, it has 4 Se at 2.48 to 2.56 Å, where Si had 4 Se at 2.29 Å. At a charge of 0, it has 4 Se at 2.52 to 2.57 Å, where Si had 4 Se at 2.29 Å. At a charge of −2, it has 3 Se at 2.47 to 2.64 Å, where Si had 4 Se at 2.29 Å (of which 1 Se is now 3.33 Å away), and lies 0.9 Å off the site, and one Ag atom has moved 1.4 Å off its site.", "At a charge of −4 at least one starting structure didn't settle, or rearranged the whole cell, and is left out.", "HSE06 often makes so wide a gap too narrow, by a few tenths of an eV or, in the widest, by over 2 eV, so levels may lie further from one edge or both than is given, and one just inside the true gap may be missed."]}, "run_times": {"this_property": ["Our DFT code, r²SCAN single point (8 atoms, 4×4×4 k-mesh): 11 s on 4 vCPUs (AMD EPYC).", "Our DFT code, HSE06 single point with band energies (8 atoms, 4×4×4 k-mesh, bands at 2 k-points): 35 s on 16 vCPUs (AMD EPYC).", "Our DFT code, r²SCAN single point with band energies (8 atoms, 5×5×5 k-mesh, bands at 4 k-points): 9 s on 4 vCPUs (AMD EPYC).", "Our DFT code, r²SCAN DFPT Γ-point phonons, permittivity and Born charges with their ground state (8 atoms, 5×5×5 k-mesh, further k-points of its own for the field's response): 58 s on 16 vCPUs (AMD EPYC).", "pydefect, finite-size charge corrections, 35 runs: 2 to 3 s each on 4 vCPUs, summing to 78 s.", "Its runs, timed or not, include those on the perfect crystal, and the semilocal search for the defect's structures."]}}